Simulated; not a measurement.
{"formula": "SiC", "space_group": "F-43m", "property": "the optical frequencies, with the atoms that move in each", "method": {"name": "lattice dynamics at Γ, starting from the crystal as relaxed in r²SCAN", "program": "our DFT code", "run_in": "r²SCAN", "as_run": ["Our DFT code calculated the vibrations at Γ by perturbation theory in r²SCAN, for the relaxed crystal."], "in_general": "The harmonic frequencies at the zone centre of the primitive cell are calculated in the ground state's own method and magnetic order, for a metal or an insulator. They leave out the longitudinal shift, anharmonicity and the rest of the zone, so they can't show that a crystal is stable. Against 15 or more crystals' measurements, r²SCAN's and HSE06's highest frequency was typically 2 or 3% off, more if soft. Our DFT code gives the force constants, or VASP the forces on displaced atoms, from which our own scripts take them. The scripts impose the crystal's symmetry and the acoustic sum rule, and find the modes."}, "notes": ["Our DFT code calculated the vibrations at Γ by perturbation theory in r²SCAN, for the relaxed crystal."], "structure": {"cell": {"a": 4.356}, "sites": [["Si", "4a", 0, 0, 0], ["C", "4c", 0.25, 0.25, 0.25]], "relaxed_in": "r²SCAN", "starting_structure": "a measured one from the Crystallography Open Database"}, "values": {"lowest_optical_vibration_at_Γ_in_cm⁻¹": 799, "highest_vibration_at_Γ_without_the_longitudinal_shift_in_cm⁻¹": 799}, "notes_on_the_results": {"notes": ["Optical vibrations at Γ in cm⁻¹: 799 (×3). Its kinetic energy is 70% C and 30% Si. In a polar crystal these are the transverse frequencies.", "Each element's frequency in cm⁻¹, if one of its atoms moved in every primitive cell, all in step, with the other atoms held, as a root mean square over sites and directions: Si 437 and C 668. That leaves out the forces between an atom and its own copies, the nearest 3.1 Å away, so an atom that moved alone could be far faster. The root mean square of all the frequencies at Γ, with the three acoustic ones as zero, is 565 cm⁻¹."]}, "run_times": {"this_calculation": ["Our DFT code, r²SCAN DFPT Γ-point phonons with their ground state (2 atoms, 432 k-points): 8 s on 4 vCPUs (Intel Xeon)."]}}